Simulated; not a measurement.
{"formula": "C6H18Cl2MnN18O4", "space_group": "P3", "property": "relaxed structure and formation energy", "method": {"name": "r²SCAN+rVV10", "program": "dft", "known_error": "On molecular and organic crystals with hydrogen in our tests, none with a Hubbard U, it put 14 formation energies 0.1 eV per atom below their measured enthalpies, and made volumes 5% too small, on average. Its competing phases and elements may have used any of our builds. Put on one zero, their energies agreed within 0.13 meV per atom in nine of ten, but about one magnetic run in fifty ended in another state."}, "notes": ["The hull is built from a list of measured and predicted phases of these elements, in the same method. Most of those were relaxed by a learned potential and then loosely by DFT, which in a few left the potential's cell as it was.", "In our tests the cohesive energies of 22 transition metals missed by 0.4 eV per atom on average, and a compound carries its elements' errors in proportion.", "The formation energy leaves out zero-point energy, which matters with so much hydrogen, and in our tests those of compounds rich in N–H bonds lay 0.06 to 0.19 eV per atom below their measured enthalpies.", "The cohesive energy is relative to free atoms, and not to free molecules.", "An organic compound can lie far above the hull and still keep, since its bonds change only over high barriers.", "The groups are judged by their atoms' distances, and leave out bonds to metals.", "A label such as C1 counts that element's sites, in the structure's order.", "Our list of phases has no other structure of this formula, so none was compared.", "Without a U, the gap in r²SCAN+rVV10 of a compound with moments on an open d shell can be several times too narrow.", "r²SCAN+rVV10 can choose the wrong magnetic order, or give one to a crystal that really has none."], "caution": "Some of these results are doubtful; see the notes after them.", "values": {"formation_energy_eV_per_atom": -0.087, "energy_above_hull_meV_per_atom": 440, "cohesive_energy_eV_per_atom": 4.01, "band_gap_eV": 3.11, "gap_is_direct": false, "least_direct_gap_eV": 3.52, "density_g_per_cm3": 1.94, "volume_Å3_per_atom": 9.31, "magnetic_order": "ferromagnetic", "kind_of_order_is_decided_in_this_method": false, "net_moment_μB_per_formula_unit": 5.0, "covalent_groups_of_non_metals_per_formula_unit": {"C2H6N6": 3, "ClO4": 1}, "dimensions_of_bonding": 0, "is_polar": true, "nearest_neighbours_Å": {"N–H": 1.02, "C–H": 1.08, "C–N": 1.3, "O–Cl": 1.45, "Mn–N": 2.14, "H–Cl": 2.27}, "neighbours": {"Mn": "6 N (3 at 2.14 and 3 at 2.36 Å) [MnN₆ octahedron, uneven bonds, angles 74 to 99°]", "C1": "1 H at 1.08 Å and 2 N at 1.30 and 1.37 Å (N–C–N 111°)", "C2": "3 N (1 at 1.32 and 2 at 1.35 Å)", "O1 and O2": "1 Cl at 1.45 Å", "N1": "1 C at 1.32 Å, 1 N at 1.40 Å (C–N–N 108°) and 1 Mn at 2.14 Å", "N2": "1 C at 1.30 Å and 1 N at 1.40 Å (C–N–N 106°)", "N3": "2 H at 1.02 Å (109° apart), 1 N at 1.42 Å and 1 Mn at 2.36 Å (N–N–Mn 110°)", "N4": "1 H at 1.02 Å, 1 C at 1.35 Å and 1 N at 1.42 Å (C–N–N 114°)", "N5": "2 C at 1.35 and 1.37 Å and 1 N at 1.39 Å", "N6": "2 H at 1.02 Å (109° apart) and 1 N at 1.39 Å", "H1": "1 N at 1.02 Å, facing 1 N at 2.44 Å (N–H···N 147°)", "H2": "1 C at 1.08 Å", "H3": "1 N at 1.02 Å, facing 1 N at 2.17 Å (N–H···N 151°)", "H4": "1 N at 1.02 Å, facing 1 O at 2.31 Å (N–H···O 163°)", "H5 and H6": "1 N at 1.02 Å, facing 1 Cl at 2.27 to 2.43 Å (N–H···Cl 146 to 149°)", "Cl1": "4 O at 1.45 Å", "Cl2": "3 H at 2.27 Å"}, "lowest_mixture_of_other_formulas": [{"formula": "NH4CH2O2N", "space_group": "Ibam", "share_of_atoms": 0.299, "formation_energy_eV_per_atom": -0.731, "structure_is_from": "the Materials Project"}, {"formula": "NH4Cl", "space_group": "P-43m", "share_of_atoms": 0.245, "formation_energy_eV_per_atom": -0.706, "structure_is_from": "the Materials Project"}, {"formula": "N2", "space_group": "P4_2/mnm", "share_of_atoms": 0.231, "formation_energy_eV_per_atom": -0.047, "structure_is_from": "the Materials Project"}, {"formula": "C3H6N6", "space_group": "P2_1/c", "share_of_atoms": 0.102, "formation_energy_eV_per_atom": -0.23}, {"formula": "C", "share_of_atoms": 0.075}, {"formula": "Mn3O4", "space_group": "I4_1/amd", "share_of_atoms": 0.048, "formation_energy_eV_per_atom": -2.125}], "energy_above_that_mixture_meV_per_atom": 440}, "measured": ["Measured at an unlisted temperature: a = 9.516 Å and c = 6.158 Å (Xu et al., Inorganic chemistry, 2015; COD 4344807). The relaxed volume is 5.5% smaller. In the measured cell, the relaxed fractional coordinates put every atom but H within 0.14 Å of its measured place, and every H within 0.29 Å. A measured place of H is often rough, above all where it was found with X-rays, which hardly see H and put it too near the atom that it is bonded to.", "Measured: volume 9.85 Å³/atom (296 K, diffraction)."], "structure": {"cell": {"a": 9.263, "c": 6.138}, "sites": [["Mn", "1a", 0, 0, -0.0084], ["C", "3d", 0.0637, 0.4103, 0.5997], ["C", "3d", 0.3277, 0.025, 0.9205], ["O", "1b", "1/3", "2/3", 0.8813], ["O", "3d", 0.1914, 0.6776, 0.1961], ["N", "3d", 0.0372, 0.2184, 0.8233], ["N", "3d", 0.0935, 0.2876, 0.6174], ["N", "3d", 0.2415, 0.1246, 0.2098], ["N", "3d", 0.3602, 0.0851, 0.1253], ["N", "3d", 0.4359, 0.0124, 0.7841], ["N", "3d", 0.4671, 0.3963, 0.8287], ["H", "3d", 0.0289, 0.6509, 0.8254], ["H", "3d", 0.0928, 0.4927, 0.4617], ["H", "3d", 0.2163, 0.0815, 0.3662], ["H", "3d", 0.2916, 0.251, 0.2118], ["H", "3d", 0.4811, 0.1616, 0.1714], ["H", "3d", 0.4806, 0.3314, 0.7032], ["Cl", "1b", "1/3", "2/3", 0.1171], ["Cl", "1c", "2/3", "1/3", 0.4234]], "relaxed_in": "r²SCAN+rVV10", "before_relaxation": {"source": "a measured one from the Crystallography Open Database", "space_group": "P3", "cell": {"a": 9.516, "c": 6.158}, "sites": [["Mn", "1a", 0, 0, 0], ["C", "3d", 0.0669, 0.4013, 0.606], ["C", "3d", 0.322, 0.0288, 0.92], ["O", "1b", "1/3", "2/3", 0.8858], ["O", "3d", 0.1971, 0.6774, 0.1976], ["N", "3d", 0.0346, 0.2127, 0.8293], ["N", "3d", 0.0961, 0.2821, 0.6256], ["N", "3d", 0.241, 0.1298, 0.2089], ["N", "3d", 0.358, 0.0936, 0.1217], ["N", "3d", 0.425, 0.0132, 0.7847], ["N", "3d", 0.4804, 0.4104, 0.8269], ["H", "3d", 0.0173, 0.6216, 0.8183], ["H", "3d", 0.0864, 0.4667, 0.4893], ["H", "3d", 0.2173, 0.0807, 0.3433], ["H", "3d", 0.2803, 0.2307, 0.1933], ["H", "3d", 0.4543, 0.1557, 0.1473], ["H", "3d", 0.4854, 0.3597, 0.7133], ["Cl", "1b", "1/3", "2/3", 0.1187], ["Cl", "1c", "2/3", "1/3", 0.4161]]}}, "notes_on_the_results": {"notes": ["DFT reaches this structure both by itself and after a learned potential has taken the relaxation's first steps. No distortion of lower symmetry was looked for, except any that an order of spins or orbitals brings, so the crystal may be unstable against one.", "The lowest orders that were compared lie within 1 meV per magnetic atom of each other, so in this method the crystal would order only below about 10 K, if at all, unless other pairs of spins couple more strongly.", "Its volume ends 6% smaller than in the measured structure from which it began. The calculation leaves out thermal and zero-point expansion.", "The strongest bonds, judged by their lengths, form separate MnC₆N₁₈H₁₈ and ClO₄ groups and single Cl atoms, and the shortest contact between those is N–H at 2.17 Å. That joins two of one kind of part, and not parts of different kinds. Between atoms other than H it is O–N at 2.91 Å.", "The formation energy is relative to antiferromagnetic δ-Mn (lower in r²SCAN+rVV10 than its usual form), graphite, O₂ molecules, N₂ molecules, H₂ molecules and Cl₂ molecules.", "The relaxed crystal is itself among the listed phases, and the Materials Project or the COD lists a sample in its space group.", "The magnetic order is undecided, since the lowest states are too close to rank with confidence.", "The band gap runs from the top of the valence bands at a point near k = (0.33, 0.33, 0.3) in the majority spin to the bottom of the conduction bands at L in the other. The least direct gap within one spin lies at Γ. Here k is in the reciprocal axes of the conventional cell."]}, "run_times": {"relaxation_and_ground_state": ["The learned potential PET-OMat, first guess at the structure, which DFT may not use (49 atoms): 21 s on 4 vCPUs (AMD EPYC).", "r²SCAN+rVV10 single point, 7 runs (spin-polarised): from 9 s (49 atoms, 18 k-points, light settings) to 21 s (98 atoms, 12 k-points, light settings) on 16 vCPUs, summing to 1.7 min.", "r²SCAN+rVV10 relaxation, 4 runs (spin-polarised): from 28 s (98 atoms, 48 k-points, 2 steps) to 50 s (49 atoms, 24 k-points, 13 steps) on 16 vCPUs (AMD EPYC), summing to 2.4 min.", "r²SCAN+rVV10 single point with band energies, 2 runs (49 atoms, 96 k-points, spin-polarised): 40 s (bands at 32 k-points) and 50 s (bands at 39 k-points) on 16 vCPUs (AMD EPYC).", "r²SCAN+rVV10 single point, 2 runs (49 atoms, 96 k-points, spin-polarised): 74 to 91 s each on 16 vCPUs (AMD EPYC).", "Together these used 2.2 vCPU-hours."]}}